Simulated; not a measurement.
{"formula": "Rb2CuV2O4(PO4)2", "space_group": "P2_1/c", "property": "magnetic ground state among collinear orders", "method": {"name": "r²SCAN", "program": "dft", "known_error": "On insulators without a U in our tests, it told rightly whether a magnet has a net moment or is an antiferromagnet in 124 of 135, missed measured ordered moments by 0.4 μB on average, and gave an order to 9 of 22 that really have none. Its competing phases and elements may have used one too. Put on one zero, their energies agreed within 0.13 meV per atom in nine of ten, but about one magnetic run in fifty ended in another state."}, "notes": ["The moments are spins alone, and a site's is that within a sphere whose radius is about 0.4 of its atom's shortest bond.", "A label such as O2 counts that element's sites, in the structure's order."], "caution": "Some of these results are doubtful; see the notes after them.", "structure": {"cell": {"a": 4.965, "b": 11.406, "c": 9.558, "beta": 94.31}, "sites": [["Rb", "4e", 0.07, 0.1335, 0.3923], ["Cu", "2a", 0, 0, 0], ["V", "4e", 0.4442, 0.6106, 0.7534], ["P", "4e", 0.4878, 0.6407, 0.4223], ["O", "4e", 0.1279, 0.6203, 0.7814], ["O", "4e", 0.1871, 0.6144, 0.3966], ["O", "4e", 0.3368, 0.0332, 0.1156], ["O", "4e", 0.4083, 0.0181, 0.6374], ["O", "4e", 0.4324, 0.1715, 0.923], ["O", "4e", 0.4289, 0.2429, 0.1692]], "relaxed_in": "r²SCAN", "starting_structure": "a measured one from the Crystallography Open Database"}, "values": {"magnetic_order": "ferromagnetic", "kind_of_order_is_decided_in_this_method": false, "net_moment_μB_per_formula_unit": 1.0, "magnetisation_T": 0.043, "site_moments_μB": {"Cu": 0.7, "O2": 0.06, "O3": 0.06}, "list_of_orders": [{"order": "parallel spins", "energy_meV_per_magnetic_atom": 0}, {"order": "spins opposed in none of the Cu–Cu pairs at 4.97 Å and all at 7.44 Å", "energy_meV_per_magnetic_atom": 0.0}, {"order": "spins opposed in none of the Cu–Cu pairs at 4.97 Å and half at 7.44 Å", "energy_meV_per_magnetic_atom": 0.0}, {"order": "spins opposed in all of the Cu–Cu pairs at 4.97 Å and none at 7.44 Å", "energy_meV_per_magnetic_atom": 1.3}]}, "ground_state": {"method": "r²SCAN", "program": "dft", "energy_above_hull_meV_per_atom": 0}, "notes_on_the_results": {"notes": ["By their coarse meshes of k-points, the list's energies can be several meV off.", "The magnetic order is undecided, since the lowest states are too close to rank with confidence. One of them has opposed spins and no net moment, and the values are for another.", "This is the lowest state found from eight collinear starts. The list's distances and energies, per Cu, are from rougher runs with fewer k-points, on the structure relaxed from parallel spins. With the full k-points, and relaxed only where that promised a gain, the best other state lies within 0.1 meV per Cu of it. The list leaves out further states, from +1.3 up.", "Without a U, the gap in r²SCAN of a compound with moments on an open d shell can be several times too narrow."]}}